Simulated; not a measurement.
{"formula": "GaSb", "space_group": "F-43m", "property": "a dopant's or impurity's charge states, levels and formation energy", "of": {"defect": "Er on Ga's site"}, "series": ["Guests on Ga's site in GaSb (F-43m)", "Er on Ga's site in different crystals"], "results": {"r²SCAN+rVV10": {"method": {"name": "r²SCAN+rVV10 supercell at one k-point, searched from several starting structures in PBEsol, corrected for its size, and set against HSE06's band edges, with the energies of the states that are stable or nearly so from a larger supercell of 128 atoms at four k-points, with the 4f electrons of Er held in the core, as many as Er³⁺ has", "program": "VASP 6.6.1 for the supercells and the alignment of the band edges, and our DFT code for the host's permittivities, gap in HSE06 and competing phases, with our own scripts for the search, the relaxations and the size correction", "known_error": "As it's run here, against 16 measured levels of s and p elements on a site (12 in Si or Ge), this method was 0.09 eV off on average, or 7% of the gap (34% at worst), where guessing mid-gap is 31% off. That passed our mark. It gave no value for 2 more. The tests of the method as it's run here weren't blind: the calculation, and our rules for which values count, were refined after results on those cases had been seen, though nothing was fitted to them. Any level at which the 4f shell of Er gains or loses an electron is missing, and so is any charge that needs one. Formation energies were checked only for 8 interstitial 3d metals in Si, and were 0.43 eV (16%) from measured ones on average, and mostly too low.", "formation_energies": "They are VASP's, all raised by 0.03 eV, which is our DFT code's difference from it on single points at a charge of 0, each with its own elements. That is because VASP's PAW files here are lighter."}, "values": {"host_band_gap_in_HSE06_eV": 0.88, "stable_charges": [0], "transition_levels": [], "formation_energy_with_fermi_level_at_valence_band_top_eV": {"+2": 2.96, "0": 2.27, "-1": 3.4, "-2": 4.8}, "formation_energy_with_fermi_level_in_mid_gap_eV": 2.27, "growth_for_these_energies": {"favours_the_defect": "most", "chemical_potentials_from_elements_at_0_K_eV": {"Er": -2.23, "Ga": 0.0}, "in_equilibrium_with": ["solid ErSb from the Materials Project"]}}, "bader_charges": {"method": "Bader's partition of r²SCAN+rVV10's density in our DFT code, on VASP's structures and spins, in units of e. They are usually much smaller than formal charges.", "by_the_cell's_charge": {"0": {"guest": 1.58, "atom_that_it_replaces": 0.37, "nearest_neighbours": [{"element": "Ga", "count": 3, "mean_charge": 0.19, "in_the_perfect_crystal": 0.37}, {"element": "Sb", "count": 6, "mean_charge": -0.52, "in_the_perfect_crystal": -0.37}]}}}, "second_code": {"method": "Our DFT code repeated the stable states in r²SCAN+rVV10 as single points on VASP's structures and spins, with its own PAW files and its own energies of the elements. It then searched each for a lower electronic state, with the spin free and the atoms held. The structures, the band edges, any change in a larger supercell and any hydrogen-like estimate are taken from the first calculation, so those aren't checked.", "formation_energy_from_the_elements_in_mid_gap": {"VASP_eV": 0.01, "dft_eV": 0.04}, "search_by_charge": {"0": "It found no state more than 0.05 eV lower."}}}, "HSE06": {"method": {"name": "HSE06 supercell at one k-point, with the atoms relaxed from where r²SCAN+rVV10 left them after a search in PBEsol, and corrected for its size, with r²SCAN+rVV10's changes of energy in a larger supercell of 128 atoms at four k-points, with the 4f electrons of Er held in the core, as many as Er³⁺ has", "program": "Our DFT code, after the semilocal runs in VASP 6.6.1, with our own scripts for the search, the relaxations and the size correction", "known_error": "As it's run here, against 18 measured levels of s and p elements on a site (13 in Si or Ge), this method was 0.08 eV off on average, or 9% of the gap (36% at worst), and mostly too high, where guessing mid-gap is 32% off. That passed our mark. The tests of the method as it's run here weren't blind: the calculation, and our rules for which values count, were refined after results on those cases had been seen, though nothing was fitted to them. Any level at which the 4f shell of Er gains or loses an electron is missing, and so is any charge that needs one."}, "values": {"host_band_gap_eV": 0.88, "stable_charges": [0], "transition_levels": []}}, "DD-RSH-CAM": {"method": {"name": "DD-RSH-CAM supercell at one k-point, with the atoms relaxed from where r²SCAN+rVV10 left them after a search in PBEsol, and corrected for its size, with r²SCAN+rVV10's changes of energy in a larger supercell of 128 atoms at four k-points, with the 4f electrons of Er held in the core, as many as Er³⁺ has", "program": "Our DFT code, after the semilocal runs in VASP 6.6.1, with our own scripts for the search, the relaxations and the size correction", "known_error": "As it's run here, against 16 measured levels of s and p elements on a site (13 in Si or Ge), this method was 0.10 eV off on average, or 10% of the gap (42% at worst), and mostly too high, where guessing mid-gap is 31% off. That passed our mark. It gave no value for 2 more. The tests of the method as it's run here weren't blind: the calculation, and our rules for which values count, were refined after results on those cases had been seen, though nothing was fitted to them. Any level at which the 4f shell of Er gains or loses an electron is missing, and so is any charge that needs one."}, "values": {"host_band_gap_eV": 1.01, "stable_charges": [0], "transition_levels": []}}}, "agreement": "The functionals r²SCAN+rVV10, HSE06 and DD-RSH-CAM agree that this defect stays neutral, with no donor or acceptor level. These results aren't independent: the hybrids start from r²SCAN+rVV10's structures and spins, or from each other's, and try no other charge, and r²SCAN+rVV10 takes HSE06's band edges.", "formation_energy_from_the_elements_in_mid_gap": {"about": "The guest comes from its element at 0 K, and any atom that it replaces returns to its own, so no compound limits their chemical potentials. The Fermi level is in the middle of HSE06's gap, and each method has its own lowest charge there. The elements have r²SCAN's structures and magnetic orders in each method, but for weak moments and moves worth under 0.05 eV, and any change that r²SCAN found in a larger supercell is added in each. Unless it's noted otherwise, the r²SCAN and rev-vdW-DF2 values are VASP's, shifted by our DFT code's difference from it on single points in r²SCAN. The HSE06 value comes from the same code and supercells as its levels, with no dispersion forces. The rev-vdW-DF2 value comes from single points in VASP on r²SCAN's structures and spins, at each charge within 0.5 eV of the lowest in r²SCAN. HSE06's and rev-vdW-DF2's formation energies haven't been checked against measurements. The 4f electrons of Er are held in the core, in the metal too, which may move all these values alike by some tenths of an eV.", "r²SCAN+rVV10": {"program": "VASP, shifted towards our DFT code", "charge": 0, "energy_eV": 0.04}, "HSE06": {"program": "our DFT code", "charge": 0, "energy_eV": 0.24, "by_charge_with_fermi_level_at_valence_band_top_eV": {"0": 0.24}}, "rev-vdW-DF2": {"program": "VASP, shifted towards our DFT code", "charge": 0, "energy_eV": -0.03}, "agreement": {"on_the_sign": "too near zero to tell", "spread_eV": 0.27, "spread_as_percent_of_the_mean_size": 261}}, "explaining_quantities": {"about": "These are for the first supercell, and the charges that came out stable, except those whose energy is only an estimate. Each functional relaxes from the last one's structure, and stops once it's predicted to gain under 8 meV more (16 in r²SCAN, after its first step), so distances may be a few hundredths of an Å off its own minimum, or still the last one's. One k-point can split bonds that should be equal, by as much as 6% for a soft centre in a narrow gap, and so a splitting of that size doesn't show a real distortion. A guest's move off its site may be false too. Orbitals are Kohn–Sham ones at the supercell's one k-point, which misses the band edges, and count from that functional's own valence-band top with no correction for the cell's charge, so they aren't transition levels. The nearest atoms needn't all be bonded.", "host_band_edges_on_r²SCAN+rVV10's_structure_with_the_mean_potentials_aligned": {"r²SCAN+rVV10": {"valence_band_top_eV": 0.0, "conduction_band_bottom_eV": 0.5}, "HSE06": {"valence_band_top_eV": -0.2, "conduction_band_bottom_eV": 0.67}}, "host_static_permittivity_in_r²SCAN_principal_values": [16.3, 16.3, 16.3], "r²SCAN+rVV10": {"moments_and_shares": "within VASP's atomic spheres", "nearest_atoms_of_the_replaced_atom_Å": {"Sb": [2.64, 2.64, 2.64, 2.64]}, "by_charge": {"0": {"nearest_atoms_Å": {"Sb": [2.92, 2.92, 2.95, 3.22, 3.26, 3.26], "Ga": [2.96, 2.96, 2.99]}, "guest_off_its_site_Å": 2.29, "largest_move_of_a_host_atom_Å": 0.55, "the_cell's_moment_μB": 0, "highest_filled_orbital": {"eV": -0.09, "percent_on_the_guest": 4}, "lowest_empty_orbital": {"eV": 1.02, "percent_on_the_guest": 35}}}}, "HSE06": {"moments_and_shares": "Hirshfeld's and Voronoi's, in our DFT code", "nearest_atoms_of_the_replaced_atom_Å": {"Sb": [2.64, 2.64, 2.64, 2.64]}, "by_charge": {"0": {"nearest_atoms_Å": {"Sb": [2.92, 2.92, 2.94, 3.22, 3.26, 3.26], "Ga": [2.98, 2.98, 3.02]}, "guest_off_its_site_Å": 2.27, "largest_move_of_a_host_atom_Å": 0.56, "the_cell's_moment_μB": 0, "highest_filled_orbital": {"eV": -0.14, "percent_on_the_guest": 2}, "lowest_empty_orbital": {"eV": 1.41, "percent_on_the_guest": 18}}}}, "DD-RSH-CAM": {"moments_and_shares": "Hirshfeld's and Voronoi's, in our DFT code", "nearest_atoms_of_the_replaced_atom_Å": {"Sb": [2.64, 2.64, 2.64, 2.64]}, "by_charge": {"0": {"nearest_atoms_Å": {"Sb": [2.91, 2.91, 2.93, 3.21, 3.24, 3.24], "Ga": [2.99, 2.99, 3.02]}, "guest_off_its_site_Å": 2.27, "largest_move_of_a_host_atom_Å": 0.65, "the_cell's_moment_μB": 0, "highest_filled_orbital": {"eV": -0.11, "percent_on_the_guest": 2}, "lowest_empty_orbital": {"eV": 1.32, "percent_on_the_guest": 19}}}}}, "structure": {"host": {"relaxed_in": "r²SCAN+rVV10", "relaxed_by": "our DFT code", "cell": {"a": 6.105}, "sites": [["Ga", "4a", 0, 0, 0], ["Sb", "4c", 0.25, 0.25, 0.25]], "starting_structure": "a calculated one from the Materials Project"}, "defect_in_r²SCAN+rVV10": {"supercell_vectors_Å": [[9.157, 0.0, -9.157], [0.0, 9.157, -9.157], [9.157, 9.157, 0.0]], "the_16_nearest_atoms_from_the_guest_by_charge_Å": {"0": [["Sb", -0.21, -0.14, 2.91], ["Sb", 2.91, -0.13, -0.2], ["Sb", -0.07, 2.94, -0.07], ["Ga", -1.84, -1.77, 1.5], ["Ga", 1.51, -1.76, -1.84], ["Ga", -1.77, 1.64, -1.78], ["Sb", -0.2, -3.21, -0.21], ["Sb", -3.25, -0.13, -0.21], ["Sb", -0.2, -0.13, -3.25], ["Sb", 2.5, 2.62, 2.49], ["Ga", 4.39, -1.71, 1.29], ["Ga", 1.28, -1.72, 4.39], ["Ga", -1.78, 1.35, 4.39], ["Ga", 4.4, 1.35, -1.78], ["Ga", 1.31, 4.44, -1.73], ["Ga", -1.74, 4.44, 1.31]]}}}, "notes": {"on all the methods": ["Charges from +2 to −4 were calculated, in a supercell of 54 atoms whose images lie 12.9 Å apart. There, at one mean-value k-point, away from Γ, VASP relaxed 57 defect structures with PBEsol, and then, with r²SCAN+rVV10, the best at each charge that the defect held. A relaxation stops, often at its first step in the second functional, once it is predicted to gain under 4 meV more in the first or 8 meV in the second (16 after its first step), and that gain is counted. One that runs out of steps may have up to 50 meV left. The size correction (after Kumagai and Oba) uses a static permittivity of 16.3. Across a direct gap of only 0.53 eV that permittivity may be too large, and so the correction too small. Of the structures in PBEsol, 24 began from random distortions, at charges of 0 and −1, and seven of these came to no usable end. Where PBEsol left other forms near the best there, the lowest few were relaxed in r²SCAN+rVV10 too. Last, one in PBEsol began from the best structure of a nearby charge. That stage found no clearly lower state that is counted.", "The 4f electrons of Er are held in the core, so any band edge, level or trapping that they would bring is left out.", "At a charge of 0 it has moved so far that it is really an interstitial beside a vacancy.", "An electron that might trap itself beside it wasn't sought.", "Only the nearest neighbours are listed, so longer bonds may be left out.", "Every value leaves out spin–orbit coupling, which in r²SCAN+rVV10 narrows the host's gap by 0.22 eV (42%).", "The host was relaxed with its symmetry kept. On a coarser k-mesh that both codes took, VASP's gap with the supercell's PAW files differs from our DFT code's in HSE06 by +0.007 eV (+0.8%), and in DD-RSH-CAM by +0.060 eV (+5.9%). The conduction-band bottom is set by our DFT code's gap, so depths below it from VASP's cells would change by as much against VASP's own.", "DD-RSH-CAM's share of exact exchange comes from the electronic permittivity in r²SCAN, and wasn't made self-consistent. Fitted to the screening in the random-phase approximation on r²SCAN's bands, its inverse range is 1.16 Å⁻¹.", "The search can still miss a lower structure. In 91 settled defects of a random sample, twelve further random starting structures at each charge that they held lowered the least energy at some Fermi level by over 0.1 eV in 11, in r²SCAN's first supercell. The median of those falls was 0.4 eV (17% of the gap), and the largest 1.9 eV. Counting unstable charges too, 27 of 424 states fell by over 0.1 eV. This record's values include no such further random structures.", "To scale any error here, 0.1 eV is 11% of this crystal's gap in HSE06. The tests and other runs of ours that the methods' notes cite mostly used earlier builds of the programs."], "on r²SCAN+rVV10": ["Aligned by the mean electrostatic potential, HSE06's valence-band top lies 0.20 eV below r²SCAN+rVV10's, and its conduction-band bottom 0.18 eV above r²SCAN+rVV10's, whose gap is 0.50 eV with the supercell's settings. Unless it is said below, a deep level stays put while those edges move, so its depth changes by that edge's shift.", "With r²SCAN+rVV10, VASP also relaxed the states that are stable or nearly so in a larger supercell, of 128 atoms whose images lie 17.3 Å apart, and corrected them likewise. That changed their energies by +0.23 eV at 0 and +0.19 eV at −1. In that cell they and the perfect crystal were last relaxed with four k-points in place of one, which by itself changed their energies by up to 0.06 eV. But at −1 the run with four can't be used, as it didn't finish, moved the far atoms too or brought one of the defect's levels into a band. So the energy there is less sure, and takes that change from the nearest charge that has its own. The results include those changes, while the structures are the first cell's. Any other charge takes the change of the nearest one that was repeated. Counting from the valence-band top, the first cell alone gave no level in the gap. A still larger cell might move the formation energy by up to as much again, either way.", "The defect is neutral at every Fermi level, with no level in the gap. No positive state was found to be stable in the gap (though the crossing (+2/0) lies only 0.35 eV inside the valence band). No negative state was found to be stable in the gap (though the crossing (0/−1) lies only 0.25 eV inside the conduction band).", "At a charge of 0, it has 6 Sb at 2.92 to 3.26 Å and 3 Ga at 2.96 to 2.99 Å, where Ga had 4 Sb at 2.64 Å (of which 1 Sb is now 4.39 Å away), and lies 2.3 Å off the site.", "At a charge of +2 it or the atoms near it can rearrange, but the best such structure that was found misses being stable by 0.70 eV where it comes nearest: it has 4 Sb at 2.93 to 3.10 Å, where Ga had 4 Sb at 2.64 Å, and lies 1.2 Å off the site, and 2 Sb atoms have moved 0.8 Å away from the defect's site.", "With the Fermi level at the valence-band top, the formation energy is 6.65 eV at a charge of −3 and 8.00 eV at −4. By these runs those charges are never stable, and in a larger cell the defect may not keep them.", "The chemical potentials rest on energies at 0 K in r²SCAN+rVV10, by our DFT code, of the elements, the host and any competing phases, each relaxed within its symmetry and searched for lower magnetic states in small cells. Those phases were picked from lists of known and predicted crystals by earlier calculations and learned potentials' estimates, so one may have been missed. Unmeasured cells that seem to be only the host with a little of the guest weren't counted.", "The formation energy depends only on the difference between the two chemical potentials, and other pairs may give the same.", "In our DFT code's runs too the 4f electrons of Er were held in the core, which can put a potential that is counted from the metal some tenths of an eV off."], "on HSE06": ["Our DFT code then relaxed the perfect cell and six of the defect's structures in HSE06, on the same lattice but without dispersion forces. The perfect cell's atoms hardly moved. The valence-band top is the perfect cell's highest level, moved by HSE06's step from its k-point to the true top, and the gap of 0.9 eV is HSE06's by our DFT code.", "At each structure's end our DFT code searched for a lower electronic state, with the net spin free. The atoms were held in that search, so it can miss a state that is lower only once they have moved. For the states that count it found none more than 0.03 eV lower.", "With r²SCAN+rVV10, VASP also relaxed the states that are stable or nearly so in a larger supercell, of 128 atoms whose images lie 17.3 Å apart, and corrected them likewise. That changed their energies by +0.23 eV at 0 and +0.19 eV at −1. In that cell they and the perfect crystal were last relaxed with four k-points in place of one, which by itself changed their energies by up to 0.06 eV. But at −1 the run with four can't be used, as it didn't finish, moved the far atoms too or brought one of the defect's levels into a band. So the energy there is less sure, and takes that change from the nearest charge that has its own. HSE06 wasn't run in that cell, and its energies at those charges are given the same changes. Any other charge takes the change of the nearest one that was repeated.", "The defect is neutral at every Fermi level, with no level found in the gap. No positive state was found to be stable in the gap (though the crossing (+2/0) lies only 0.22 eV inside the valence band). No negative state was found to be stable in the gap (though the crossing (0/−1) lies only 0.33 eV inside the conduction band).", "Counting from the valence-band top, the study from r²SCAN+rVV10's energies, in the same gap, has no level in the gap.", "At a charge of 0, it has 6 Sb at 2.92 to 3.26 Å and 3 Ga at 2.98 to 3.02 Å, where Ga had 4 Sb at 2.64 Å (of which 1 Sb is now 4.35 Å away), and lies 2.3 Å off the site.", "At a charge of +2 it can rearrange, but the best such structure that was found misses being stable by 0.44 eV where it comes nearest: it has 4 Sb at 2.95 to 3.07 Å, where Ga had 4 Sb at 2.64 Å, and lies 1.2 Å off the site, and 2 Sb atoms have moved 0.8 Å away from the defect's site.", "The defect's own relaxation in HSE06 gained 0.01 eV at +2, 0.01 eV at 0, 0.00 eV at −1, 0.02 eV at −2, 0.02 eV at −3 and 0.02 eV at −4."], "on DD-RSH-CAM": ["Our DFT code then relaxed the perfect cell and six of the defect's structures in DD-RSH-CAM, on the same lattice but without dispersion forces. The perfect cell's atoms hardly moved. The valence-band top is the perfect cell's highest level, moved by DD-RSH-CAM's step from its k-point to the true top, and the gap of 1.0 eV is DD-RSH-CAM's by our DFT code. DD-RSH-CAM's share of exact exchange falls from 100% at short range to 7% at long range, which is the inverse of the crystal's electronic permittivity, and is half way between at 0.4 Å.", "At each structure's end our DFT code searched for a lower electronic state, with the net spin free. The atoms were held in that search, so it can miss a state that is lower only once they have moved. For the states that count it found none more than 0.03 eV lower.", "With r²SCAN+rVV10, VASP also relaxed the states that are stable or nearly so in a larger supercell, of 128 atoms whose images lie 17.3 Å apart, and corrected them likewise. That changed their energies by +0.23 eV at 0 and +0.19 eV at −1. In that cell they and the perfect crystal were last relaxed with four k-points in place of one, which by itself changed their energies by up to 0.06 eV. But at −1 the run with four can't be used, as it didn't finish, moved the far atoms too or brought one of the defect's levels into a band. So the energy there is less sure, and takes that change from the nearest charge that has its own. DD-RSH-CAM wasn't run in that cell, and its energies at those charges are given the same changes. Any other charge takes the change of the nearest one that was repeated.", "The defect is neutral at every Fermi level, with no level found in the gap. No positive state was found to be stable in the gap (though the crossing (+2/0) lies only 0.16 eV inside the valence band). No negative state was found to be stable in the gap (though the crossing (0/−1) lies only 0.12 eV inside the conduction band).", "Counting from the valence-band top, the study from r²SCAN+rVV10's energies, in HSE06's gap of 0.9 eV, has no level in the gap.", "At a charge of 0, it has 6 Sb at 2.91 to 3.24 Å and 3 Ga at 2.99 to 3.02 Å, where Ga had 4 Sb at 2.64 Å (of which 1 Sb is now 4.27 Å away), and lies 2.3 Å off the site.", "At a charge of +2 it can rearrange, but the best such structure that was found misses being stable by 0.32 eV where it comes nearest: it has 4 Sb at 2.96 to 3.07 Å, where Ga had 4 Sb at 2.64 Å, and lies 1.3 Å off the site, and 2 Sb atoms have moved 0.8 Å away from the defect's site.", "The defect's own relaxation in DD-RSH-CAM gained 0.02 eV at +2, 0.02 eV at 0, 0.02 eV at −1, 0.03 eV at −2, 0.03 eV at −3 and 0.03 eV at −4."]}, "run_times": ["HSE06 single point, with a search for lower states, in our DFT code (54 atoms): 277 s on 8 vCPUs (AMD EPYC).", "HSE06 relaxation, with a search for lower states, in our DFT code, 7 runs (54 atoms): 417 to 1,846 s each on 8 vCPUs (AMD EPYC, Intel Xeon).", "HSE06 band edges of the host in our DFT code (2 atoms): 10 s on 16 vCPUs (Intel Xeon).", "DD-RSH-CAM single point, with a search for lower states, in our DFT code (54 atoms): 425 s on 8 vCPUs (AMD EPYC).", "DD-RSH-CAM relaxation, with a search for lower states, in our DFT code, 7 runs (54 atoms): 509 to 1,120 s each on 8 vCPUs (AMD EPYC, Intel Xeon).", "DD-RSH-CAM band edges of the host in our DFT code (2 atoms): 18 s on 16 vCPUs (Intel Xeon).", "HSE06 single point of a reference in our DFT code, 2 runs (2 to 4 atoms): 21 to 39 s each on 8 vCPUs (AMD EPYC).", "r²SCAN+rVV10 single point, with a search for lower states, in our DFT code, 2 runs (54 atoms): 72 to 200 s each on 8 vCPUs (AMD EPYC, Intel Xeon).", "r²SCAN+rVV10 single point of a reference in our DFT code, 2 runs (2 to 4 atoms): 5 s each on 8 vCPUs (AMD EPYC)."]}